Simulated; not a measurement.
{"formula": "PbAsO2F", "space_group": "Cmcm", "property": "effective masses", "method": {"name": "r²SCAN without spin–orbit coupling or phonons, as the bare bands' conductivity masses, averaged over each edge's carriers at 300 K", "program": "The DFT code and BoltzTraP2 26.3.1", "known_error": "Without spin–orbit coupling, masses in compounds of Tl, Pb, Bi, Po or At can be far off, and in our tests on two lead chalcogenides were about four times the measured ones or more."}, "notes": ["A carrier's mass is the harmonic mean over directions.", "The distance to the next band is the least at one k-point, among the states within 0.1 eV of the edge.", "Spin–orbit coupling on its heavy atoms can change the masses markedly.", "The remaining notes are on the crystal's structure and ground state.", "The gap in r²SCAN is typically 20 to 30% too narrow, by our tests.", "With spin–orbit coupling a gap in r²SCAN is usually too narrow, so it needn't be nearer the real one than the gap without."], "structure": {"cell": {"a": 5.263, "b": 11.516, "c": 5.023}, "sites": [["Pb", "4c", 0, 0.1491, 0.25], ["As", "4c", 0, 0.4314, 0.25], ["O", "8e", 0.2748, 0, 0], ["F", "4c", 0, 0.7585, 0.25]], "relaxed_in": "r²SCAN", "starting_structure": "a guess, made by putting other elements into a known structure and scaling its cell"}, "values": {"electron_mass_mₑ": 0.52, "electron_masses_by_direction_mₑ": {"along c": 0.35, "along a": 0.42, "along b": 2.0}, "electron_density_of_states_mass_mₑ": 0.6, "effective_density_of_conduction_states_at_300_K_per_cm3": 1.2e+19, "conduction_bottom_at": "Γ", "distance_to_the_next_conduction_band_eV": 0.89, "hole_mass_mₑ": 1.1, "hole_masses_by_direction_mₑ": {"along b": 0.44, "along c": 4.4, "along a": 5.3}, "hole_density_of_states_mass_mₑ": 3.2, "effective_density_of_valence_states_at_300_K_per_cm3": 1.4e+20, "valence_top_at": "Γ", "distance_to_the_next_valence_band_eV": 1.32}, "ground_state": {"method": "r²SCAN", "program": "dft", "energy_above_hull_meV_per_atom": 145, "magnetic_order": "none"}, "run_times": {"this_property": ["r²SCAN single point with band energies, 3 runs (10 atoms, 64 k-points): from 5 s (bands at 1 k-point) to 19 s (bands at 69 k-points) on 4 vCPUs (Intel Xeon), summing to 32 s.", "r²SCAN single point with band energies, 4 runs (10 atoms, 64 k-points): from 7 s (bands at 250 k-points) to 12 s (bands at 320 k-points) on 16 vCPUs (Intel Xeon), summing to 35 s.", "BoltzTraP2, band interpolation and Boltzmann transport (10 atoms, 3 bands, 662 irreducible k-points): 36 s on 4 vCPUs (AMD EPYC).", "Together these used 14 vCPU-minutes."]}}